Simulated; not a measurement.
{"formula": "Ba2Ti6O13", "space_group": "C2/m", "property": "magnetic ordering temperature, exchange couplings and magnons", "method": {"name": "r²SCAN linear response, with a classical Monte Carlo", "program": "The DFT code and UppASD 6.0.2"}, "notes": ["These values belong to the calculated collinear order, which may well not be the real one, and another order would have others.", "The spins are turned slightly, with all the electrons free to relax, and the energy is mapped on E = −Σ J e·e over pairs of unit vectors, so a positive J favours parallel spins.", "The response leaves out the U with which the crystal was relaxed.", "The model leaves out anisotropy, which can hold a collinear order against a small gain.", "The Curie–Weiss temperature is much rougher than an ordering temperature, and can have the wrong sign where couplings compete.", "A coupling's neighbours are the number of such pairs that an atom of its first site has, on average.", "With the same couplings, quantum spins S would have mean-field and Curie–Weiss temperatures (S + 1)/S times as large as these classical ones.", "An element's sites are numbered as they come in the structure.", "The remaining notes are on the crystal's structure and ground state.", "A non-collinear magnetic order, of which none was calculated, may be lower.", "r²SCAN+U can choose the wrong magnetic order, or give one to a crystal that really has none.", "A U can give moments to a compound with one d electron that really has none, as it does the metal SrVO₃, and VO₂, whose ions really pair."], "caution": "Some of these results are doubtful; see the notes after them.", "values": {"neel_temperature_K": null, "mean_field_temperature_K": 185, "curie_weiss_temperature_K": -91, "model_keeps_the_order": false, "magnon_bandwidth_meV": null, "mean_spins_with_what_they_induce_μB": {"Ti3": 0.52}, "chief_couplings": [{"pair": "Ti3–Ti3", "distance_Å": 3.95, "neighbours": 2, "spins": "opposed", "J_meV": -19.3}, {"pair": "Ti3–Ti3", "distance_Å": 4.47, "neighbours": 2, "spins": "half opposed", "J_meV": 1.2}, {"pair": "Ti3–Ti3", "distance_Å": 5.45, "neighbours": 2, "spins": "half opposed", "J_meV": 0.12}, {"pair": "Ti3–Ti3", "distance_Å": 7.91, "neighbours": 2, "spins": "parallel", "J_meV": 4.5}, {"pair": "Ti3–Ti3", "distance_Å": 8.13, "neighbours": 1, "spins": "parallel", "J_meV": 2.5}, {"pair": "Ti3–Ti3", "distance_Å": 9.04, "neighbours": 2, "spins": "opposed", "J_meV": 1.3}]}, "structure": {"cell": {"a": 15.177, "b": 3.954, "c": 9.086, "beta": 98.39}, "sites": [["Ba", "4i", 0.4491, 0, 0.2246], ["Ti", "4i", 0.1206, 0, 0.0991], ["Ti", "4i", 0.1688, 0, 0.4435], ["Ti", "4i", 0.2472, 0, 0.7787], ["O", "2a", 0, 0, 0], ["O", "4i", 0.0709, 0, 0.3011], ["O", "4i", 0.13, 0, 0.6202], ["O", "4i", 0.1697, 0, 0.9201], ["O", "4i", 0.2357, 0, 0.2461], ["O", "4i", 0.2996, 0, 0.57], ["O", "4i", 0.3754, 0, 0.8896]], "relaxed_in": "r²SCAN+U (U = 1.4 eV on Ti)", "starting_structure": "a calculated one from the Materials Project"}, "ground_state": {"method": "r²SCAN+U", "program": "dft", "energy_above_hull_meV_per_atom": 0, "magnetic_order": "antiferromagnetic"}, "notes_on_the_results": {"notes": ["In this calculation it is an insulator, with a gap of 0.28 eV. That is judged on a k-mesh, between whose points so narrow a gap may close.", "All of one atom's couplings add up to: Ti3 +47.7 meV. In such a sum each counts as positive where it favours this order. The model fades them out between 7 and 14 Å, and each sum is of the faded ones, though the chief couplings are given whole. In the model, parallel spins lie 36 meV per spin above this order, with the structure held.", "Cooling periodic samples in UppASD finds nothing that counts as another order, but minimising the model's energy in our own scripts finds a coplanar state, such as a spiral, 0.04 meV per spin below this order. That gain is 0.2% of that state's energy. In that state the Ti3–Ti3 pairs at 4.47 Å that are opposed in this order have a mean cosine of +0.02, and the Ti3–Ti3 pairs at 4.47 Å that are parallel in this order have a mean cosine of +0.02.", "In a classical Monte Carlo (UppASD) a sample that wasn't shaped for the lower state orders at 4.9 K, against 185 K in mean field. Since that state isn't the collinear order that was calculated, only the mean-field figure, which is nearly the same for both, is given as a value. In two directions or three the order has next to no stiffness against a slow twist, since its couplings are weak there, or cancel. The Monte Carlo's figure then rests on what little holds the order together, and on the shape of the sample that was simulated, so it isn't given as a value. Whether and where the real crystal orders would also depend on quantum fluctuations and on the anisotropy, which is left out.", "The response is on a k-mesh of 60 points, with a smearing of 0.05 eV.", "The remaining notes are on the crystal's structure and ground state.", "One compound that might be among its lowest competing phases, BaTi₇O₁₄ (from the Materials Project, space group P-1, with 88 atoms in its primitive cell), went uncalculated, so the energy above the hull may be too low."]}, "run_times": {"this_property": ["r²SCAN single point (42 atoms, 36 k-points, spin-polarised, light settings): 18 s on 16 vCPUs (AMD EPYC).", "r²SCAN single point with exchange couplings (42 atoms, 60 k-points, spin-polarised): 9.5 min on 16 vCPUs (Intel Xeon).", "UppASD, classical Heisenberg Monte Carlo temperature scan with the model's ground state and spin waves (4 spins and 156 couplings per cell, supercells of some thousands of spins): 10 min on 2 vCPUs (AMD EPYC).", "Together these used 2.9 vCPU-hours."]}}